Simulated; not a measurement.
{"formula": "MnAl2I6Br2", "space_group": "C2/m", "property": "band gap", "method": {"name": "HSE06, without phonons or spin–orbit coupling, but for the values that name the coupling", "program": "dft", "known_error": "We have no test on such magnets, and in our tests on 44 magnetic insulators of 3d metals HSE06 missed the measured gap by 0.7 eV on average."}, "notes": ["Whether the gap is direct is judged in the zone of the magnetic cell, which is twice as large as the crystal's primitive cell and folds its bands.", "Excitations within a partly filled d shell can absorb light far below this gap.", "That is with the moments along c, and is only an estimate, since a magnet's band edges may be other states in the two methods.", "The remaining notes are on the crystal's structure and ground state.", "r²SCAN+U+rVV10 can choose the wrong magnetic order, or give one to a crystal that really has none."], "caution": "The crystal's structure or ground state is in some doubt; see the notes after the results.", "values": {"band_gap_eV": 3.8, "gap_type": "indirect", "least_direct_gap_eV": 3.93, "band_gap_with_spin_orbit_eV": 3.72, "sizes_of_the_largest_moments_within_atomic_spheres_μB": {"Mn": 4.59}}, "structure": {"cell": {"a": 13.042, "b": 9.85, "c": 6.494, "beta": 95.32}, "sites": [["Mn", "2a", 0, 0, 0], ["Al", "4i", 0.1964, 0, 0.6319], ["I", "4i", 0.3844, 0, 0.7459], ["I", "8j", 0.1018, 0.2043, 0.7707], ["Br", "4i", 0.1789, 0, 0.2705]], "relaxed_in": "r²SCAN+U+rVV10 (U = 1.7 eV on Mn)", "starting_structure": "a calculated one from the Open Quantum Materials Database"}, "ground_state": {"method": "r²SCAN+U+rVV10", "program": "dft", "energy_above_hull_meV_per_atom": 4, "band_gap_eV": 3.26, "band_gap_with_spin_orbit_eV": 3.18, "magnetic_order": "antiferromagnetic", "kind_of_order_is_decided_in_this_method": false}, "notes_on_the_results": {"notes": ["The gap with spin–orbit coupling is HSE06's, less the 0.08 eV that the coupling takes from the gap in r²SCAN+U+rVV10 on this structure.", "The remaining notes are on the crystal's structure and ground state.", "The magnetic order is undecided, since the lowest states are too close to rank with confidence.", "The gap depends on the order: in r²SCAN+U+rVV10 and on the same k-points, another state, with a net moment of 5.0 μB per formula unit, has a gap that is 0.11 eV narrower."]}, "run_times": {"this_property": ["HSE06 single point (22 atoms, 2×2×2 k-mesh, spin-polarised): 21 s on 32 vCPUs (Intel Xeon)."]}}